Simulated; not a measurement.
{"formula": "Ca8Pd3Pt2", "space_group": "Cmmm", "property": "orbital make-up of the electronic states", "method": {"name": "r²SCAN, with Löwdin's projections of the states", "program": "our DFT code", "known_error": "In our tests on 61 crystals, our DFT code and VASP agreed within 0.05 eV on a centre and 1 point on a share nine times in ten, but another choice of orbitals often changes a share by 10 to 60% of itself, and typically moves a centre by 0.1 eV, or by 0.3 for an early metal's d and 0.7 for a metal's p."}, "notes": ["Our DFT code projects the states on free atoms' orbitals, made orthogonal by Löwdin's method, and our own script averages over energy, so counts and shares are approximate.", "A shell's centre is the mean energy of the middle 80% of its filled states, over all its element's atoms, and its marks are the means around their 10% and 90% points. Its count includes its share of the bonds, so a formally empty shell has one too.", "Energies are from the Fermi level, and states are counted down to −12 eV. A shell may have gaps between its marks, so its centre is a mean and needn't be a level. Weight in a distant band can pull a mark far out, and the centre too.", "Densities of states are of both spins, and are converged to about 5%, except beside narrow peaks and in dips. Those at the Fermi level are averaged over about 0.1 eV, so beside a steep edge they take in its tail.", "The empty d shell of Ca is projected on for the shares, and not for the counts.", "The d shell of Ca is wide enough to take in part of the neighbours' states, so its weight at the Fermi level can be too high.", "These states are calculated without spin–orbit coupling, which would split Pt 5d."], "caution": "Some of these results are doubtful; see the notes after them.", "structure": {"cell": {"a": 9.863, "b": 13.97, "c": 4.924}, "sites": [["Ca", "4i", 0, 0.1261, 0], ["Ca", "4i", 0, 0.3736, 0], ["Ca", "8q", 0.2497, 0.1261, 0.5], ["Pd", "2c", 0.5, 0, 0.5], ["Pd", "4g", 0.2554, 0, 0], ["Pt", "4j", 0, 0.2507, 0.5]], "relaxed_in": "r²SCAN", "starting_structure": "a calculated one from the Alexandria database"}, "values": {"filled_shells": {"Pd 4d": {"electrons_per_atom": 9.7, "centre_eV": -2.91, "lower_mark_eV": -3.4, "upper_mark_eV": -2.3}, "Pt 5d": {"electrons_per_atom": 9.6, "centre_eV": -3.05, "lower_mark_eV": -3.4, "upper_mark_eV": -2.7}}, "states_at_the_fermi_level_per_eV_per_atom": 0.32, "mean_states_per_eV_per_atom_in_ranges_from_the_fermi_level": {"−1.5 to 0 eV": 0.39, "−0.3 to 0 eV": 0.28, "0 to 0.3 eV": 0.34, "0 to 1.5 eV": 0.69}, "shares_at_the_fermi_level_percent": {"Ca 3d": 49, "Pd 4d": 5, "Pt 5d": 2, "the rest": 44}, "states_at_the_fermi_level_per_eV_per_atom_of_its_element": {"Ca 3d": 0.25, "Pd 4d": 0.065, "Pt 5d": 0.048}}, "ground_state": {"method": "r²SCAN", "program": "our DFT code", "energy_above_hull_meV_per_atom": 36, "magnetic_order": "none"}, "notes_on_the_results": {"notes": ["Within 1.5 eV of the Fermi level the density of states, per eV and atom and averaged over about 0.1 eV, is highest (1.05) at +1.15 eV. Within 1.5 eV of the Fermi level it is lowest (0.22) at −0.30 eV.", "The rest of the states lies in shells that aren't named, such as most elements' outer s, or in no orbital, as between the atoms. At the Fermi level it is so large that the named shells are a poor description. Most metals' empty p shells aren't projected on, so their neighbours' counts and shares take in part of that weight."]}, "run_times": {"this_property": ["Our DFT code, r²SCAN single point with density of states, 2 runs (13 atoms, 175 k-points, 832-point k-mesh for the density of states): 34 to 39 s each on 16 vCPUs (AMD EPYC).", "Of these, the runs added for the analysis of the shells (methods run: r²SCAN) used 10 vCPU-minutes.", "Of these, the runs added for the analysis of the Fermi level (methods run: r²SCAN) used 9.1 vCPU-minutes.", "A calculation may also rest on runs that weren't added for it."]}}